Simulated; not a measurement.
{"formula": "HgZn2Te3", "space_group": "Cc", "property": "point defect", "of": {"defect": "interstitial Te"}, "method": {"name": "HSE06 supercell at one k-point, with the atoms held where r²SCAN+rVV10 left them after a search in PBEsol, and corrected for its size", "program": "VASP 6.6.1, with our DFT code for the band gap and the permittivities, and pydefect 0.10.1 for the correction"}, "notes": ["Charges from +2 to −2 were calculated, in a supercell of 48 atoms whose images lie 11.6 Å apart. There, at one mean-value k-point, away from Γ, VASP relaxed 16 defect structures with PBEsol, and then, with r²SCAN+rVV10, the best at each charge that the defect held. A relaxation stops, often at its first step in the second functional, once it is predicted to gain under 4 meV more in the first or 8 meV in the second, and that gain is counted. One that runs out of steps may have up to 50 meV left. The size correction (after Kumagai and Oba) uses a static permittivity of 13.3 to 13.6 by axis.", "Each charge's spin was chosen at a k-point that splits degenerate levels, and in PBEsol unless another came close there, so a higher one may be the true one. Only its likeliest places were calculated, so a lower one may have been missed. Only the nearest neighbours are listed, so longer bonds may be left out.", "The remaining notes are on the crystal's structure and ground state.", "Without spin–orbit coupling, a narrow gap in r²SCAN+rVV10 of a compound of Sb, Te, Hg or Tl can be too wide as well as too narrow.", "With spin–orbit coupling a gap in r²SCAN+rVV10 is usually too narrow, so it needn't be nearer the real one than the gap without."], "caution": "Some of these results are doubtful; see the notes after them.", "structure": {"cell": {"a": 7.609, "b": 13.22, "c": 7.603, "beta": 109.23}, "sites": [["Hg", "4a", 0, 0.0868, 0], ["Zn", "4a", 0.0021, 0.2538, 0.5027], ["Zn", "4a", 0.0018, 0.417, 0.0013], ["Te", "4a", 0.1088, 0.418, 0.3689], ["Te", "4a", 0.1344, 0.2604, 0.871], ["Te", "4a", 0.1372, 0.0925, 0.3911]], "relaxed_in": "r²SCAN+rVV10", "starting_structure": "a calculated one from the Alexandria database"}, "values": {"host_band_gap_eV": 1.44, "stable_charges": [2, 1, 0], "transition_levels": [{"charges": "+2/+1", "above_valence_band_eV": 0.14, "below_conduction_band_eV": 1.3}, {"charges": "+1/0", "above_valence_band_eV": 0.24, "below_conduction_band_eV": 1.19}]}, "ground_state": {"method": "r²SCAN+rVV10", "program": "our DFT code", "energy_above_hull_meV_per_atom": 4, "magnetic_order": "none"}, "notes_on_the_results": {"notes": ["VASP then ran HSE06 on five of the defect's structures and on the perfect cell, with the atoms held. Those are the states that were stable in r²SCAN or might become so, and the hybrid hasn't tested any other charge. The valence-band top is the perfect cell's highest level, moved by r²SCAN's step from its k-point to the true top, and the gap of 1.4 eV is HSE06's by our DFT code. These values leave out spin–orbit coupling, which narrows the ground state's gap by 0.26 eV.", "As the Fermi level rises through the gap, the defect's charge goes from +2 to +1, then 0. (+2/+1) lies 0.14 eV above the valence-band top and 1.30 eV below the conduction-band bottom. (+1/0) lies 0.24 eV above the valence-band top and 1.19 eV below the conduction-band bottom. No negative state was found to be stable in the gap.", "Counting from the valence-band top, the study from r²SCAN+rVV10's energies, in the same gap, has (+2/+1) at 0.11 eV; (+1/0) at 0.28 eV.", "At a charge of 0, it has 2 Zn at 2.56 to 2.61 Å and 1 Te at 2.69 Å, and one Te atom has moved 1.5 Å away from it. At a charge of +1, with one unpaired electron and 57% of the atoms' spin on two Te, it has 1 Te at 2.68 Å, 1 Zn at 2.81 Å and 1 Hg at 2.83 Å, and one Te atom has moved 1.1 Å away from it. At a charge of +2, it has 3 Te at 2.74 to 3.08 Å, 2 Hg at 3.03 to 3.07 Å and 1 Zn at 3.14 Å, and 2 Hg atoms have moved 0.7 to 0.8 Å away from it.", "That near the valence-band top, and at so high a charge, (+2/+1) may not lie in the gap at all, given the error of the correction for the cell's size.", "The charge +1 is stable by only 0.05 eV, which is within this method's error, so it may not be stable at all."], "on_the_method": {"known_error": "This sort of defect wasn't checked systematically, but donors' levels deeper than 0.1 eV were 0.3 eV from measured ones on average, and anion vacancies' 0.5 eV."}}, "run_times": {"this_property": ["Our DFT code, r²SCAN single point, 2 runs (12 atoms): 9 s (3×3×3 k-mesh) and 48 s (5×5×5 k-mesh) on 4 vCPUs.", "Our DFT code, r²SCAN single point with band energies (12 atoms, 4×4×4 k-mesh, bands at 94 k-points): 43 s on 4 vCPUs (Intel Xeon 6975P-C).", "Our DFT code, r²SCAN single point with band energies (12 atoms, 4×4×4 k-mesh, bands at 5 k-points): 3 s on one H100 GPU.", "Our DFT code, HSE06 single point (12 atoms, 36 k-points): 3.5 min on 16 vCPUs (Intel Xeon).", "Our DFT code, r²SCAN single point with band energies (12 atoms, 4×4×4 k-mesh, bands at 4 k-points): 14 s on 4 vCPUs (AMD EPYC 9R45).", "Our DFT code, r²SCAN DFPT Γ-point phonons, permittivity and Born charges with their ground state (12 atoms, 4×4×4 k-mesh, further k-points of its own for the field's response): 18 min on 4 vCPUs (Intel Xeon 6975P-C).", "pydefect, finite-size charge corrections, 19 runs: 2 to 3 s each on 4 vCPUs (AMD EPYC), summing to 41 s.", "Its runs, timed or not, include those on the perfect crystal, and the semilocal search for the defect's structures."]}}